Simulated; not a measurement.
{"material": "amorphous Hf₀.₇Ga₀.₃O₁.₈₅ on 4H-SiC", "family": "amorphous insulators on GaN and silicon carbide", "design": {"channel": "4H-SiC", "host": "Hf", "guest": "Ga", "share": 0.3, "nitrogen": 0}, "what": "one cell of amorphous Hf₀.₇Ga₀.₃O₁.₈₅", "formula": "Ga12Hf28O74", "method": "Quenched from the melt with the learned potential PET-MAD, which also gave the vibrations, and relaxed with its cell in r²SCAN (our DFT code). The gap with vibrations is from one snapshot, so its difference from the gap at rest is noisy. A gap is at Γ. It passes over one filled level for every 20 anions, and up to as many empty ones that are spread over fewer than ten atoms. The optical permittivity is from r²SCAN in VASP.", "check_against_measurements": {"summary": "Barriers for holes were compared with 18 photoemission values from three groups, mostly of simple oxides on GaN. A change of insulator within one group's values was 0.63 eV off, against 1.03 eV for predicting no change, but among the metal oxides alone it was hardly better than predicting no change. Barriers for electrons failed the same check (1.6 eV off, no better than no change), and oxynitrides, the interface's own dipole and the other properties are unchecked.", "properties": {"barrier for holes": {"bar": "missed, with an error in a change of 0.63 eV, where 0.5 was allowed and predicting no change gives 1.03", "least_change_taken_as_resolved": "0.65 eV"}}, "failed": {"barrier for electrons": "an error in a change of 1.63 eV, against a bar of 0.50 and 1.60 for predicting no change"}}, "known_limit": "Against 12 measured cases on GaN and SiC, ten of this method's conduction edges were within about 0.8 eV, as often high as low. MgO's was about 3 eV too low, and that of an oxide of Al and Ti 1.5 eV too high. So a change in the barrier for electrons between insulators was no better than predicting none.", "caveats": ["By our own rule, a cell is partly crystallised if its cations' strongest Bragg peak is over half a perfect crystal's. Glassy ones have 0.15 to 0.4 of it, and some lie between.", "The hybrid's gaps of these glasses can miss those of real films by about 2 eV either way. Silica's is 9.9 eV against a measured 8.9 (Afanas'ev and Stesmans, 2000), and MgO's barriers on GaN are 2.3 eV for holes and 0.1 for electrons, against a measured 1.2 and 2.8 (Supardan and colleagues, 2019)."], "quench_ps": 14.4, "partly_crystallised": false, "density_g_cm3": 7.348, "optical_permittivity_zz": 3.684, "gap_ev": {"r2scan": 4.225, "hse06": 5.316, "dielectric_dependent_pbe0": 6.269, "dielectric_dependent_pbe0_with_vibrations": 5.921}, "cations": {"Ga": {"anions_around": 4.333, "median_bond_angstrom": 1.874}, "Hf": {"anions_around": 6.143, "median_bond_angstrom": 2.092}}, "largest_force_left_ev_angstrom": 0.03, "structure_from_learned_potential": {"lattice_angstrom": [[11.67, 0.0, 0.0], [0.0, 11.67, 0.0], [0.0, 0.0, 11.67]], "sites_fractional": [["Ga", 0.3374, 0.3902, 0.1265], ["O", 0.4782, 0.7892, 0.5211], ["O", 0.7522, 0.3808, 0.9453], ["O", 0.2988, 0.1497, 0.7036], ["O", 0.487, 0.2636, 0.7296], ["O", 0.9801, 0.4065, 0.8581], ["Ga", 0.9604, 0.3421, 0.2385], ["Ga", 0.0837, 0.7233, 0.9768], ["O", 0.3778, 0.9262, 0.726], ["Hf", 0.0884, 0.7913, 0.3901], ["O", 0.683, 0.4487, 0.7436], ["O", 0.8996, 0.031, 0.1524], ["Hf", 0.4722, 0.4745, 0.3592], ["Hf", 0.4651, 0.0856, 0.7705], ["O", 0.065, 0.8778, 0.0275], ["O", 0.1731, 0.3483, 0.8549], ["O", 0.4128, 0.2527, 0.1536], ["Hf", 0.4514, 0.9001, 0.0648], ["O", 0.0374, 0.2611, 0.6286], ["O", 0.2152, 0.3073, 0.4244], ["Hf", 0.6681, 0.771, 0.6015], ["Ga", 0.8755, 0.2379, 0.6166], ["O", 0.9518, 0.6503, 0.0049], ["O", 0.4285, 0.6541, 0.7654], ["Ga", 0.8321, 0.4031, 0.8091], ["Hf", 0.2796, 0.1465, 0.0767], ["O", 0.62, 0.1743, 0.8634], ["O", 0.7935, 0.6492, 0.6285], ["O", 0.5633, 0.8399, 0.1775], ["O", 0.6111, 0.4473, 0.4554], ["O", 0.5994, 0.4286, 0.2382], ["O", 0.0502, 0.599, 0.7236], ["O", 0.0384, 0.7418, 0.5433], ["O", 0.3578, 0.5154, 0.4879], ["Hf", 0.4486, 0.1347, 0.3088], ["Hf", 0.4486, 0.592, 0.9312], ["O", 0.469, 0.9669, 0.3733], ["O", 0.3154, 0.4641, 0.2678], ["O", 0.1448, 0.6613, 0.1207], ["Hf", 0.184, 0.4686, 0.4057], ["Hf", 0.9503, 0.598, 0.5739], ["O", 0.8779, 0.078, 0.6084], ["Hf", 0.4065, 0.9529, 0.543], ["O", 0.2881, 0.9769, 0.0353], ["O", 0.2332, 0.8832, 0.4495], ["O", 0.2792, 0.0988, 0.248], ["Hf", 0.9944, 0.0606, 0.3068], ["Ga", 0.7815, 0.1628, 0.8988], ["O", 0.193, 0.6518, 0.3485], ["O", 0.4861, 0.2908, 0.3799], ["Ga", 0.1908, 0.8915, 0.1234], ["Hf", 0.3242, 0.3035, 0.7853], ["Hf", 0.5855, 0.3508, 0.8437], ["Hf", 0.9859, 0.582, 0.1539], ["O", 0.5617, 0.337, 0.0195], ["Hf", 0.6713, 0.3061, 0.3652], ["O", 0.2392, 0.3625, 0.6482], ["O", 0.4461, 0.7676, 0.9508], ["Hf", 0.0569, 0.307, 0.9819], ["Hf", 0.7181, 0.4924, 0.5799], ["Ga", 0.4613, 0.8136, 0.7984], ["O", 0.5245, 0.0465, 0.6163], ["Hf", 0.9757, 0.0306, 0.0007], ["O", 0.2656, 0.726, 0.6181], ["O", 0.0305, 0.2072, 0.2374], ["O", 0.6694, 0.889, 0.4599], ["O", 0.9834, 0.4137, 0.0947], ["O", 0.6003, 0.5651, 0.9941], ["O", 0.1009, 0.0969, 0.4444], ["O", 0.4718, 0.0564, 0.1455], ["O", 0.3553, 0.5407, 0.0687], ["O", 0.6052, 0.8239, 0.7428], ["O", 0.9486, 0.9084, 0.4063], ["O", 0.8925, 0.4437, 0.6581], ["O", 0.8317, 0.0974, 0.3572], ["O", 0.0404, 0.8933, 0.7475], ["Hf", 0.0783, 0.4161, 0.7104], ["O", 0.5851, 0.6113, 0.5926], ["O", 0.9201, 0.1987, 0.9756], ["Hf", 0.2984, 0.6448, 0.2108], ["Hf", 0.8136, 0.9728, 0.4836], ["O", 0.1185, 0.1284, 0.0056], ["O", 0.0835, 0.4892, 0.5387], ["O", 0.4289, 0.4369, 0.8513], ["O", 0.0462, 0.4625, 0.2971], ["O", 0.3214, 0.8088, 0.1673], ["O", 0.8431, 0.5308, 0.4474], ["O", 0.1921, 0.7228, 0.8702], ["O", 0.3799, 0.1893, 0.9288], ["O", 0.5053, 0.9989, 0.9277], ["O", 0.6279, 0.1566, 0.2828], ["O", 0.9581, 0.693, 0.2952], ["Ga", 0.2252, 0.0202, 0.3741], ["Hf", 0.4087, 0.643, 0.5928], ["O", 0.3295, 0.1018, 0.4733], ["O", 0.7662, 0.3011, 0.5147], ["O", 0.8091, 0.5494, 0.1835], ["O", 0.814, 0.248, 0.7637], ["Hf", 0.5527, 0.8027, 0.3391], ["O", 0.4514, 0.6494, 0.3071], ["Hf", 0.132, 0.7526, 0.7146], ["Ga", 0.7728, 0.136, 0.2015], ["Hf", 0.1983, 0.2073, 0.5555], ["Ga", 0.8112, 0.6262, 0.3249], ["O", 0.21, 0.3145, 0.0781], ["O", 0.1153, 0.9296, 0.259], ["O", 0.7105, 0.1331, 0.0559], ["O", 0.8599, 0.016, 0.8676], ["Ga", 0.9043, 0.9613, 0.7235], ["O", 0.8024, 0.3019, 0.2374], ["O", 0.8132, 0.8728, 0.6296], ["Hf", 0.5414, 0.1641, 0.0296], ["Hf", 0.6863, 0.455, 0.0887], ["O", 0.6828, 0.6974, 0.3628]]}, "structure_after_r2scan": {"lattice_angstrom": [[11.697, 0.046, -0.192], [0.046, 11.692, -0.048], [-0.192, -0.048, 11.6]], "sites_fractional": [["Ga", 0.3336, 0.3912, 0.1281], ["O", 0.4793, 0.7914, 0.5192], ["O", 0.7503, 0.3832, 0.9452], ["O", 0.2982, 0.1489, 0.702], ["O", 0.482, 0.2651, 0.7311], ["O", 0.9789, 0.4067, 0.86], ["Ga", 0.9591, 0.3459, 0.2389], ["Ga", 0.0821, 0.7199, 0.978], ["O", 0.3842, 0.9245, 0.7242], ["Hf", 0.0897, 0.7926, 0.394], ["O", 0.6796, 0.444, 0.7406], ["O", 0.9021, 0.0289, 0.1485], ["Hf", 0.4718, 0.473, 0.3614], ["Hf", 0.4662, 0.0865, 0.77], ["O", 0.0653, 0.8755, 0.0259], ["O", 0.1683, 0.3366, 0.8555], ["O", 0.4119, 0.2549, 0.1539], ["Hf", 0.4505, 0.9005, 0.0638], ["O", 0.0362, 0.2602, 0.6258], ["O", 0.2152, 0.3099, 0.4248], ["Hf", 0.6711, 0.7724, 0.596], ["Ga", 0.8756, 0.2353, 0.616], ["O", 0.9491, 0.6505, 0.002], ["O", 0.4354, 0.653, 0.7648], ["Ga", 0.8298, 0.4022, 0.8104], ["Hf", 0.2808, 0.1453, 0.0742], ["O", 0.6189, 0.1749, 0.8624], ["O", 0.796, 0.6502, 0.6284], ["O", 0.5644, 0.8407, 0.1785], ["O", 0.6129, 0.446, 0.4561], ["O", 0.5971, 0.4325, 0.2389], ["O", 0.0543, 0.5978, 0.725], ["O", 0.0402, 0.7408, 0.5451], ["O", 0.36, 0.5152, 0.4906], ["Hf", 0.4483, 0.1358, 0.3084], ["Hf", 0.442, 0.5934, 0.9331], ["O", 0.4667, 0.9669, 0.3713], ["O", 0.3122, 0.4655, 0.2695], ["O", 0.141, 0.6599, 0.125], ["Hf", 0.1846, 0.4714, 0.4108], ["Hf", 0.9514, 0.5988, 0.574], ["O", 0.8792, 0.0758, 0.6075], ["Hf", 0.4054, 0.9532, 0.5418], ["O", 0.2864, 0.9745, 0.0331], ["O", 0.2357, 0.8881, 0.4534], ["O", 0.2787, 0.1008, 0.2463], ["Hf", 0.9939, 0.0597, 0.3044], ["Ga", 0.7799, 0.1596, 0.8944], ["O", 0.1959, 0.6547, 0.3531], ["O", 0.4885, 0.2906, 0.38], ["Ga", 0.1929, 0.8915, 0.123], ["Hf", 0.3217, 0.3029, 0.789], ["Hf", 0.5831, 0.3527, 0.8446], ["Hf", 0.9813, 0.5832, 0.1535], ["O", 0.5644, 0.3337, 0.0215], ["Hf", 0.672, 0.3081, 0.3616], ["O", 0.2359, 0.3636, 0.6515], ["O", 0.4516, 0.7688, 0.9492], ["Hf", 0.0535, 0.3045, 0.9836], ["Hf", 0.7196, 0.4952, 0.5815], ["Ga", 0.4717, 0.8131, 0.7978], ["O", 0.5239, 0.0492, 0.6171], ["Hf", 0.9759, 0.0278, 0.9982], ["O", 0.2675, 0.7262, 0.6217], ["O", 0.0244, 0.2086, 0.2398], ["O", 0.6673, 0.896, 0.4569], ["O", 0.9797, 0.4147, 0.0941], ["O", 0.5939, 0.561, 0.9951], ["O", 0.1028, 0.0977, 0.4432], ["O", 0.4658, 0.0581, 0.1433], ["O", 0.3516, 0.5412, 0.0704], ["O", 0.6119, 0.8229, 0.7396], ["O", 0.9512, 0.91, 0.4049], ["O", 0.8909, 0.4452, 0.66], ["O", 0.8314, 0.0975, 0.3531], ["O", 0.0432, 0.8899, 0.7515], ["Hf", 0.0753, 0.4131, 0.7124], ["O", 0.5866, 0.6136, 0.5906], ["O", 0.9182, 0.1963, 0.9746], ["Hf", 0.2963, 0.6447, 0.2141], ["Hf", 0.8146, 0.9731, 0.4788], ["O", 0.1169, 0.1253, 0.0074], ["O", 0.0803, 0.4865, 0.5387], ["O", 0.4249, 0.4372, 0.8545], ["O", 0.0474, 0.4659, 0.2967], ["O", 0.3235, 0.8064, 0.1664], ["O", 0.8435, 0.5288, 0.4466], ["O", 0.1954, 0.7169, 0.8779], ["O", 0.3808, 0.1876, 0.9299], ["O", 0.5077, 0.9991, 0.93], ["O", 0.6261, 0.1608, 0.2722], ["O", 0.9578, 0.6938, 0.2986], ["Ga", 0.2265, 0.0224, 0.3715], ["Hf", 0.412, 0.6463, 0.5918], ["O", 0.3314, 0.1051, 0.4718], ["O", 0.7694, 0.2979, 0.5104], ["O", 0.8065, 0.5538, 0.1838], ["O", 0.8145, 0.2471, 0.7622], ["Hf", 0.551, 0.8037, 0.3393], ["O", 0.4523, 0.649, 0.3103], ["Hf", 0.1365, 0.75, 0.7189], ["Ga", 0.7743, 0.1378, 0.199], ["Hf", 0.1985, 0.2082, 0.5539], ["Ga", 0.8108, 0.6294, 0.3275], ["O", 0.2072, 0.3128, 0.0801], ["O", 0.1186, 0.9306, 0.2586], ["O", 0.7129, 0.1289, 0.0525], ["O", 0.8584, 0.0132, 0.8632], ["Ga", 0.9073, 0.9585, 0.7215], ["O", 0.7998, 0.306, 0.2319], ["O", 0.8178, 0.871, 0.6228], ["Hf", 0.5431, 0.1628, 0.0325], ["Hf", 0.6849, 0.4531, 0.0911], ["O", 0.6855, 0.7013, 0.3748]]}, "run_times": ["r²SCAN and HSE06 on the channel's crystal in our DFT code (8 atoms): 8 s on 16 vCPUs (Intel Xeon).", "melt, quench and vibrations of the glass with PET-MAD, 6 runs (114 atoms): 1,248 to 3,515 s each on 4 vCPUs (AMD EPYC, Intel Xeon).", "r²SCAN relaxation of the glass in our DFT code, 6 runs (114 atoms): 141 to 385 s each on 16 vCPUs (AMD EPYC).", "levels of the glass in our DFT code, once with HSE06 and twice with dielectric-dependent PBE0, 6 runs (114 atoms): 635 to 1,113 s each on 16 vCPUs (AMD EPYC, Intel Xeon).", "melt and quench of the insulator on the channel with PET-MAD, 10 runs (277 atoms): 1,128 to 1,745 s each on 16 vCPUs (AMD EPYC).", "r²SCAN relaxation of the stack in our DFT code, 10 runs (373 atoms): 254 to 435 s each on 16 vCPUs (Intel Xeon)."]}